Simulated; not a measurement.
{"formula": "La3YMg", "space_group": "C2/m", "property": "Bader charges", "method": {"name": "r²SCAN, with Bader's analysis of the density", "program": "our DFT code", "known_error": "In our tests on over 100 crystals, our DFT code's and VASP's mean charges of an element differed by 0.01 e in the median, and by about 0.3 e at most, in perchlorates, where our DFT code's match a calculation with all the electrons."}, "notes": ["Sites are numbered by element in the order of the structure's list, and are given only where an element's atoms differ by 0.05 e or more.", "A Bader charge is not an oxidation state: in a salt it's usually smaller, and in an alloy it also counts how the atoms share the space.", "Our own script averages the atoms' charges, and gives any maximum of the density on a bond between two like atoms of a non-metal or metalloid to those atoms.", "The remaining notes are on the crystal's structure and ground state.", "r²SCAN can give a metal moments that are too large, or that the real one lacks, and can choose the wrong order."], "caution": "Some of these results are doubtful; see the notes after them.", "structure": {"cell": {"a": 11.82, "b": 5.51, "c": 10.666, "beta": 96.8}, "sites": [["La", "4i", 0.088, 0, 0.3763], ["La", "4i", 0.1548, 0, 0.0511], ["La", "4i", 0.2305, 0, 0.7236], ["Y", "4i", 0.4674, 0, 0.1592], ["Mg", "4i", 0.3802, 0, 0.4424]], "relaxed_in": "r²SCAN", "starting_structure": "a calculated one from the Alexandria database"}, "values": {"mean_charges_e": null}, "ground_state": {"method": "r²SCAN", "program": "our DFT code", "energy_above_hull_meV_per_atom": 46, "magnetic_order": "ferromagnetic"}, "notes_on_the_results": {"notes": ["A run for this analysis departs from the ground state's: a moment differs by 0.22 μB. So one of the two isn't converged, or they are in different states. For that reason its figures, which follow, don't count as the crystal's values.", "Bader charges, in e, as each element's mean: La +0.15, Y +0.20 and Mg −0.65.", "Where an element's atoms differ, their charges by site are: La1 +0.21, La2 −0.01 and La3 +0.24.", "The atoms' regions have mean volumes, in Å³, of: La 36.6, Y 33.2 and Mg 29.5."]}, "run_times": {"this_property": ["Our DFT code, r²SCAN single point with Bader charges, 2 runs (10 atoms, 300 k-points, spin-polarised): 2.2 to 2.9 min each on 16 vCPUs (AMD EPYC)."]}}